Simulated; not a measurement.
{"formula": "La2RuCu2", "space_group": "C2/m", "property": "Mössbauer parameters", "of": {"nucleus": "99Ru"}, "method": {"name": "r²SCAN", "program": "dft", "known_error": "In our tests its isomer shifts missed 11 measured ones by 0.06 mm/s on average, of a range of 1.9."}, "notes": ["The parameters are for atoms at rest. Velocities are for the γ ray of 89.4 keV. The coupling is eQVzz, for the excited level's tabulated quadrupole moment Q of +231 mb (Stone, IAEA, INDC(NDS)-0833, 2021).", "The isomer shift is against Ru metal, from the density at the nucleus by a straight line that is fitted to the measured shifts of 11 sites. Four of those are complex ions, which we calculated in salts of our own choice. We haven't compared this nucleus's calculated couplings with measured ones."], "structure": {"cell": {"a": 10.881, "b": 4.046, "c": 11.648, "beta": 117.65}, "sites": [["La", "4i", 0.0711, 0, 0.3659], ["La", "4i", 0.2131, 0, 0.1249], ["Ru", "4i", 0.2772, 0, 0.7034], ["Cu", "4i", 0.3799, 0, 0.4142], ["Cu", "4i", 0.4885, 0, 0.1026]], "relaxed_in": "r²SCAN", "starting_structure": "a calculated one from the Alexandria database"}, "values": {"sites": {"Ru": {"isomer_shift_mm_per_s": 0.05, "quadrupole_coupling_mm_per_s": -0.82, "Vzz_1e21_V_per_m2": -10.6, "asymmetry": 0.63, "Vzz_axis": "towards a neighbouring Cu"}}}, "ground_state": {"method": "r²SCAN", "program": "dft", "energy_above_hull_meV_per_atom": 65, "magnetic_order": "none"}, "notes_on_the_results": {"notes": ["By Löwdin's projections, Ru's d orbitals hold 7.66 electrons, and dxy + dx²−y² − (dxz + dyz)/2 − dz² is +0.07, with z along the axis of Vzz. These counts move charge from anions to cations, so they compare only between sites with like neighbours, and to about 0.03 electron. A positive imbalance makes Vzz more positive, but uneven p orbitals, which aren't counted, often outweigh it."]}, "run_times": {"this_property": ["r²SCAN single point with electric field gradients, 2 runs (10 atoms): 43 s (960 k-points) and 58 s (1,920 k-points) on 16 vCPUs (AMD EPYC).", "r²SCAN single point (10 atoms, 450 k-points): 43 s on 16 vCPUs (Intel Xeon).", "Together these used 38 vCPU-minutes."]}}